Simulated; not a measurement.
{"formula": "Tl3Ho2PuS6", "space_group": "C2/m", "property": "refractive index and optical absorption", "method": {"name": "r²SCAN+rVV10 by independent particles, moved to HSE06's gap, without excitons, local fields, phonons or spin–orbit coupling", "program": "our DFT code", "known_error": "We have no test on magnets or with 4f electrons held in the core, and in our tests on 54 other crystals with direct gaps over 1.2 eV, it missed the refractive index measured below the gap by 3% on average."}, "notes": ["Spin–orbit coupling, which is left out, splits a partly filled f shell, and may change the gap and this spectrum markedly.", "The onsets share the error of HSE06's gap. We have no test on such magnets, and in our tests on four magnetic dioxides of actinides HSE06 missed the measured gap by 0.3 eV on average.", "The remaining notes are on the crystal's structure and ground state.", "Ho is calculated as trivalent, with its 4f electrons held in the core, so their moment and levels are left out. Its PAW file is pslibrary's, regenerated with an added f projector that was set by agreement with VASP.", "A partly filled 5f shell has several states in r²SCAN, and a calculation can end in one that is up to 0.1 eV per atom above the lowest, with another gap and another ranking of the magnetic orders.", "r²SCAN puts the filled 5f levels of plutonium too high and the empty ones too low, so the real gap may be much wider than r²SCAN's.", "With spin–orbit coupling a gap in r²SCAN+rVV10 is usually too narrow, so it needn't be nearer the real one than the gap without.", "The ground state's values with spin–orbit coupling are our DFT code's without it, plus the changes that VASP finds in r²SCAN, since our DFT code can't add it with our PAW files that hold 4f electrons in the core.", "r²SCAN+rVV10 can choose the wrong magnetic order, or give one to a crystal that really has none."], "caution": "Some of these results are doubtful; see the notes after them.", "values": {"refractive_index_at_long_wavelengths": 2.46, "electronic_permittivity": 6.05, "refractive_index_at_589_nm": 2.58, "refractive_index_at_589_nm_by_polarisation": {"at 28° from a": 2.57, "at 11° from c": 2.59, "along b": 2.59}, "birefringence_at_long_wavelengths": 0.022, "birefringence_at_589_nm": 0.018, "abbe_number": null, "onset_of_direct_absorption_at_1_per_μm_eV": 2.61, "onset_above_band_gap_eV": 0.39, "onset_of_direct_absorption_at_10_per_μm_eV": 3.79, "direct_absorption_at_589_nm_per_μm": 0, "efficiency_of_an_ideal_solar_cell_0.5_μm_thick_by_direct_absorption_percent": 4.7}, "structure": {"cell": {"a": 6.933, "b": 12.062, "c": 7.784, "beta": 107.4}, "sites": [["Tl", "2a", 0, 0, 0], ["Tl", "4g", 0, 0.3347, 0], ["Ho", "4h", 0, 0.1668, 0.5], ["Pu", "2d", 0, 0.5, 0.5], ["S", "4i", 0.2264, 0, 0.6991], ["S", "8j", 0.2366, 0.3297, 0.7002]], "relaxed_in": "r²SCAN+rVV10", "starting_structure": "a calculated one from the Alexandria database"}, "ground_state": {"method": "r²SCAN+rVV10", "program": "our DFT code", "energy_above_hull_meV_per_atom": 1, "magnetic_order_without_4f_moments": "antiferromagnetic"}, "notes_on_the_results": {"notes": ["Every transition is moved up by 1.55 eV, which makes the least direct gap 2.55 eV, as in HSE06. The band gap in HSE06 is 2.23 eV, and without phonons nothing is absorbed between the two.", "The transition across r²SCAN+rVV10's least direct gap is forbidden or nearly so: its Kane energy 2|p|²/m is under 0.01 eV. The first transition at that point whose mean Kane energy is 1 eV or more lies 1.49 eV higher.", "Some polarisation reaches 1 per μm at 2.58 eV, but from 2.68 to 2.87 eV none does, and only at 3.23 eV do they all. The first polarisation lies along b and the last at 33° from c, 90° apart. In between, the strongest absorption falls back to 0.07 per μm, at 2.82 eV.", "Up to 10 eV, the mean ε₂, smoothed by 0.1 eV, has a peak of 14 at 5.9 eV.", "The mean index rises by 0.1210 from 656 to 486 nm, for an Abbe number of 13.1, which doesn't count, since the crystal absorbs at or near those wavelengths.", "Sunlight (AM1.5G) offers 10.2 mA/cm² above the band gap of 2.23 eV, of which a film 500 nm thick on a mirror, with no reflection at its front, absorbs 2.7 by direct transitions. With only the radiative loss of a perfect absorber with that gap, a film's efficiency would be 4.7%. With so indirect a gap a real film also absorbs with a phonon's help, as silicon does, and could be far more efficient. That is as uncertain as the absorption near the edge.", "The shift exceeds the gap that it corrects, so the strength of the absorption near the edge is uncertain. Where that absorption is strong, the index is uncertain too, even at long wavelengths. In a magnet one shift for all transitions is crude, and those within an ion's own shell, which colour many such crystals, are missing. With Tl and Pu, spin–orbit coupling could lower the edge by anything from almost nothing to about 1.2 eV, and no value from this spectrum is corrected for that. If p, d or f levels of Tl and Pu form a band edge, spin–orbit coupling mixes them, which can brighten a weak or forbidden transition, though not one that parity forbids, and can shrink the spread between polarisations. The 4f electrons of Ho are held in the core, so every transition from or to them is missing, and the real crystal can absorb light below these onsets. r²SCAN+rVV10 misplaces the f levels of Pu, so the transitions from or to them are unreliable.", "A weaker band lies below the main absorption, and the onset at 1 per μm may be either's.", "The remaining notes are on the crystal's structure and ground state.", "The ground state's moments on plutonium are the spins alone, without the orbital moments that spin–orbit coupling brings. The real moments on plutonium, and their order, may be quite different, or they may vanish.", "The ground state's band edges weren't searched for again with spin–orbit coupling, so its gap with that may be too wide."]}, "run_times": {"this_property": ["Our DFT code, HSE06 single point with band energies (24 atoms, 12 k-points, bands at 6 k-points, spin-polarised): 41 min on 16 vCPUs (Intel Xeon).", "Our DFT code, HSE06 single point with band energies (24 atoms, 12 k-points, bands at 6 k-points, spin-polarised): 51 min on 32 vCPUs (AMD EPYC).", "Our DFT code, PBEsol+U single point, 2 runs (24 atoms, 9 k-points, spin-polarised): 15 to 25 s each on 4 vCPUs (AMD EPYC).", "Our DFT code, PBEsol+U search for the lowest filling of the orbitals (24 atoms, 9 k-points, spin-polarised, light settings): 2.4 min on 4 vCPUs (AMD EPYC).", "Our DFT code, r²SCAN+rVV10 single point with independent-particle optics, 2 runs (24 atoms, 80 k-points, spin-polarised): 3.2 min (1 k-point for the optics, 80 empty bands) and 73 min (156 empty bands, k·p interpolation between the k-points) on 16 vCPUs (Intel Xeon).", "Together these used 59 vCPU-hours."]}}